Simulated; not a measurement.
{"formula": "CaScS2", "space_group": "R-3m", "property": "relaxed structure and formation energy", "method": {"name": "r²SCAN", "program": "dft", "known_error": "On compounds other than oxides and halides in our tests, it missed measured formation enthalpies by 0.06 eV per atom and volumes by 1.6% on average. Its competing phases and elements may have used any of our builds. Put on one zero, their energies agreed within 0.13 meV per atom in nine of ten, but about one magnetic run in fifty ended in another state."}, "notes": ["A learned potential took the relaxation's first steps, and DFT finished it. No distortion of lower symmetry was looked for, except any that an order of spins or orbitals brings, so the crystal may be unstable against one.", "The hull is built from a list of measured and predicted phases of these elements, in the same method. Most of those were relaxed by a learned potential and then loosely by DFT, which in a few left the potential's cell as it was.", "In our tests the cohesive energies of 22 transition metals missed by 0.4 eV per atom on average, and a compound carries its elements' errors in proportion.", "The states at the Fermi level are averaged over about 0.1 eV.", "The formation energy is relative to fcc Ca, hcp Sc (ferromagnetic in r²SCAN, unlike the real metal; the moments lower that metal by about 40 meV per Sc atom) and orthorhombic S₈.", "Our list of phases has no other structure of this formula, so none was compared."], "structure": {"cell": {"a": 3.807, "c": 19.07}, "sites": [["Ca", "3a", 0, 0, 0], ["Sc", "3b", 0, 0, 0.5], ["S", "6c", 0, 0, 0.2437]], "relaxed_in": "r²SCAN", "before_relaxation": {"source": "a calculated one from the Alexandria database", "space_group": "R-3m", "cell": {"a": 3.814, "c": 19.158}, "sites": [["Ca", "3a", 0, 0, 0], ["Sc", "3b", 0, 0, 0.5], ["S", "6c", 0, 0, 0.2437]]}}, "values": {"formation_energy_eV_per_atom": -2.245, "energy_above_hull_meV_per_atom": 47, "cohesive_energy_eV_per_atom": 5.25, "band_gap_eV": 0.0, "states_at_fermi_level_per_eV_per_atom": 0.42, "unenhanced_sommerfeld_coefficient_mJ_per_K2_per_mol_of_atoms": 0.99, "density_g_per_cm3": 3.1, "volume_Å3_per_atom": 19.95, "magnetic_order": "none", "dimensions_of_bonding": 3, "is_polar": false, "nearest_neighbours_Å": {"Sc–S": 2.64, "Ca–S": 2.78}, "neighbours": {"Ca": "6 S at 2.78 Å [CaS₆ octahedron, angles 86 to 94°]", "Sc": "6 S at 2.64 Å [ScS₆ octahedron]", "S": "3 Sc at 2.64 Å and 3 Ca at 2.78 Å"}, "shortest_distances_of_other_pairs_Å": {"Ca–Ca": 3.81, "Sc–Sc": 3.81, "Ca–Sc": 3.86}, "lowest_mixture_of_other_formulas": [{"formula": "CaS", "space_group": "Fm-3m", "share_of_atoms": 0.5, "formation_energy_eV_per_atom": -2.461, "structure_is_from": "the Materials Project"}, {"formula": "ScS", "space_group": "P6_3/mmc", "share_of_atoms": 0.5, "formation_energy_eV_per_atom": -2.123, "structure_is_by_analogy": true}], "energy_above_that_mixture_meV_per_atom": 47}, "notes_on_the_results": {"notes": ["Through its 6 S, Ca shares edges with 6 Ca and 6 Sc, and corners with 6 Sc. Through its 6 S, Sc shares edges with 6 Ca and 6 Sc, and corners with 6 Ca.", "No lower state came from starting with parallel or opposed spins."]}, "run_times": {"relaxation_and_ground_state": ["The learned potential PET-MAD, first guess at the structure, which DFT may not use (4 atoms): 17 s on 4 vCPUs (AMD EPYC).", "r²SCAN single point, 7 runs: from 3 s (4 atoms, 108 k-points, spin-polarised) to 12 s (4 atoms, 500 k-points, spin-polarised, light settings) on 4 vCPUs, summing to 43 s.", "r²SCAN single point, 2 runs (8 atoms, spin-polarised, light settings): 4 s (250 k-points) and 4 s (256 k-points) on 16 vCPUs (Intel Xeon).", "r²SCAN relaxation (4 atoms, 500 k-points, 5 steps): 6 s on 4 vCPUs (AMD EPYC).", "r²SCAN relaxation (4 atoms, 2,916 k-points, 5 steps): 8 s on 16 vCPUs (Intel Xeon).", "r²SCAN single point with band energies (4 atoms, 500 k-points, bands at 300 k-points): 5 s on 4 vCPUs (AMD EPYC).", "Together these used 9.0 vCPU-minutes."]}}